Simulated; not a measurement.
{"fragment": "Mo(PF3)6", "formula": "MoP6F18", "face": "Mo₃Si(110)", "about": "Part of a network of reactions for the thermal atomic layer deposition of Mo3Si on itself. The slab was cut from the crystal at rev-vdW-DF2's lattice (a = 4.891 Å), and is 6.7 Å thick, with its lowest 44% of atoms held and Si outermost. In rev-vdW-DF2 it had the lowest surface energy of 15 endings of 5 low-index faces that aren't polar, each in its smallest cell, at chemical potentials midway between those of the film's equilibria with its two neighbouring solids. In rev-vdW-DF2's tests of this slab with Cl, CO and an adatom, a finer k-mesh than the energies' moved an energy of adsorption by up to 0.008 eV (0.5%), a wider cell (where the site was the same) by 0.005 eV (0.3%), and more held layers by 0.05 eV (3.1%), where the percentages are of those energies' mean size.", "method": "Plane-wave PAW DFT. rev-vdW-DF2 made the structures and vibrations, from starts that learned potentials proposed, and r²SCAN+rVV10, optB88-vdW and RPBE are single points on those structures. optB88-vdW is close kin to rev-vdW-DF2, so their agreement shows little, and RPBE has no dispersion, so it binds large fragments too weakly. A star marks what is adsorbed. Each fragment is alone in its cell on a clean face, where a film that grows is crowded and rough. Energies are electronic, with no zero-point energy unless they say so. The slab is Mo72Si36, with its lowest 48 atoms held, in a cell of 2.03 nm² by 27.5 Å, with a dipole correction. Its k-mesh is 2×2 shifted for structures and 2×2 shifted for energies, which are extrapolated from a Gaussian smearing of 0.2 eV. Each energy had a search for lower electronic states. rev-vdW-DF2's also tested for a magnet, and the other methods have spin only where it found one. Free molecules and solids were relaxed in rev-vdW-DF2 too, in cells and meshes of their own, and each method has one cutoff for them and the slab. Atoms count as bonded within 1.22 times the sum of their covalent radii plus 0.1 Å, and hollows of different stacking aren't told apart. Wavenumbers are with the slab held still, so by the reduced mass the stretch of a bond to one of its atoms is too low, by up to about half where that atom is much the lighter.", "search": "The learned potential PET-MAD relaxed 112 starts, which were made by bringing the free molecule down onto the face, so a form that lies behind a barrier isn't among them. It then tried 96 changes to the lowest. Another learned potential relaxed 144 more starts. DFT relaxed 4 of the proposed structures. Its metal stayed off the slab. ", "known_errors": ["Against 9 binding energies of H, O and small molecules on Ru, Rh and Ir, derived from measurements, the mean absolute error was 0.33 eV (29% of the mean size) in rev-vdW-DF2, 0.49 (43%) in r²SCAN+rVV10, 0.33 (29%) in optB88-vdW and 0.29 (25%) in RPBE. In rev-vdW-DF2, all of them were too strong. RPBE's error is mostly that of NH₃ and two alkanes, which it binds too weakly or not at all. In rev-vdW-DF2, 7 differences between them of over 0.2 eV (0.61 on average) were 25% off, and 100% had the right sign. So rev-vdW-DF2 missed our pass mark (0.2 eV and 25%, with differences under 50% off and 85% right in sign). Trends between faces are barely tested. No measured case had a halogen, a precursor or a large ligand, or was on Mo or a compound.", "In all 26 whole reactions that were checked against tabulated enthalpies (of metal halides, carbonyls and RuO₄), all four methods put the way from the gaseous precursor to the film too far uphill, by a mean 1.6 to 1.9 eV a molecule (47% to 57% of the mean size). Their spread doesn't show this error, and how it's shared among the steps is unknown.", "A random 75 early fragments were searched again, about three times as hard and from another seed. In rev-vdW-DF2 that found a state over 0.1 eV lower (3% of a mean formation energy) in 6 of them, by at most 0.8 eV. The larger ones among them had had about 50 to 65 starts on PET-MAD, where later ones have 112."], "adsorption_energy_eV": {"reaction": "Mo(PF3)6(g) → Mo(PF3)6*", "rev-vdW-DF2": -0.48, "r²SCAN+rVV10": -0.65, "optB88-vdW": -0.7, "RPBE": 0.36, "range": "1.06 eV, 194% of their mean size (0.22 eV without RPBE)", "signs": "differ, but only by RPBE's"}, "formation_energy_eV": {"reaction": "Mo(solid) + 18 HF(g) + 6 PH3(g) → Mo(PF3)6* + 18 H2(g)", "rev-vdW-DF2": -11.94, "r²SCAN+rVV10": -13.39, "optB88-vdW": -13.1, "RPBE": -7.58, "range": "5.81 eV, 51% of their mean size (1.45 eV without RPBE)", "signs": "agree"}, "desorption": {"about": "Whole, by detailed balance with an ideal gas, assuming that every collision sticks with no barrier, on 15 sites a nm². It may react sooner. The adsorbate's atoms vibrate harmonically on a rigid slab, with imaginary modes and those under 50 cm⁻¹ raised to that, which understates the entropy of what is loosely bound.", "°C": [200, 300, 400], "rev-vdW-DF2_zero_point_change_on_adsorbing_eV": 0.02, "free_energy_of_adsorption_at_10_Pa_eV": {"r²SCAN+rVV10": [0.75, 1.03, 1.3], "optB88-vdW": [0.7, 0.98, 1.25]}, "log10_rate_constant_per_s": {"r²SCAN+rVV10": [11.5, 12.5, 13.2], "optB88-vdW": [10.9, 12.0, 12.8], "range": [0.6, 0.5, 0.4]}, "unbound_at_this_structure_or_too_weakly_bound_for_a_rate_in": ["rev-vdW-DF2", "RPBE"]}, "in_rev-vdW-DF2": {"bonded": "no bond to the slab", "bonds_to_the_slab_Å": "none, and the nearest contact is 3.25 Å", "own_bonds_Å": {"Mo1–P3": 2.37, "F2–P3": 1.58, "P3–F4": 1.58, "P3–F5": 1.58, "Mo1–P7": 2.36, "F6–P7": 1.58, "P7–F8": 1.58, "P7–F9": 1.58, "Mo1–P11": 2.38, "F10–P11": 1.58, "P11–F12": 1.58, "P11–F13": 1.58, "Mo1–P15": 2.37, "F14–P15": 1.58, "P15–F16": 1.58, "P15–F17": 1.58, "Mo1–P19": 2.37, "F18–P19": 1.57, "P19–F20": 1.58, "P19–F21": 1.58, "Mo1–P23": 2.37, "F22–P23": 1.57, "P23–F24": 1.58, "P23–F25": 1.58}, "bader_charge_e": -0.12, "bader_charges_e": {"Mo1": 0.62, "F2": -0.79, "P3": 2.25, "F4": -0.81, "F5": -0.8, "F6": -0.79, "P7": 2.26, "F8": -0.79, "F9": -0.79, "F10": -0.8, "P11": 2.26, "F12": -0.79, "F13": -0.8, "F14": -0.81, "P15": 2.26, "F16": -0.79, "F17": -0.81, "F18": -0.79, "P19": 2.26, "F20": -0.79, "F21": -0.79, "F22": -0.79, "P23": 2.26, "F24": -0.79, "F25": -0.79}, "work_function_eV": {"clean": 4.7, "with_it": 4.65}, "largest_move_of_a_slab_atom_Å": 0.01, "wavenumbers_cm-1": "3 7 13 18 19 19 21 29 31 34 39 41 54 57 59 71 81 83 84 89 91 168 169 170 192 193 196 197 198 199 203 204 207 210 214 215 314 316 317 341 342 346 357 357 358 360 360 364 405 405 405 466 468 476 480 481 507 785 789 792 803 803 807 812 814 820 822 825 838 842 846 851 852 863 910", "structure_Å": "Mo1 0.00 0.00 5.17; F2 -0.89 3.23 4.53; P3 -0.63 1.84 3.82; F4 0.32 2.38 2.67; F5 -1.97 1.79 2.99; F6 -3.21 -0.76 6.16; P7 -2.02 0.25 6.38; F8 -1.96 0.18 7.95; F9 -2.85 1.59 6.25; F10 2.43 -1.52 3.23; P11 2.12 -0.26 4.14; F12 3.36 -0.40 5.11; F13 2.72 0.85 3.19; F14 -0.23 -2.37 2.67; P15 -1.07 -1.55 3.73; F16 -1.83 -2.77 4.38; F17 -2.24 -1.07 2.78; F18 1.99 1.10 7.77; P19 1.03 1.57 6.62; F20 1.97 2.66 5.98; F21 0.12 2.54 7.47; F22 1.60 -1.74 7.70; P23 0.55 -1.86 6.53; F24 1.16 -3.14 5.83; F25 -0.59 -2.59 7.34"}, "run_times": ["a search for a fragment's poses with the learned potential PET-MAD (133 atoms): 1,623 s on 16 vCPUs (AMD EPYC).", "relaxations with a learned potential, and not DFT (133 atoms): 41 s on one shared H100.", "rev-vdW-DF2 relaxation of a slab, 5 runs (108 to 133 atoms): 55 to 913 s each on 16 vCPUs (AMD EPYC).", "rev-vdW-DF2 single point on a slab, with a search for lower electronic states, 3 runs (108 to 133 atoms): 47 to 404 s each on 16 vCPUs (AMD EPYC).", "r²SCAN+rVV10 single point on a slab, with a search for lower electronic states, 2 runs (108 to 133 atoms): 133 to 260 s each on 16 vCPUs (AMD EPYC).", "optB88-vdW single point on a slab, with a search for lower electronic states, 2 runs (108 to 133 atoms): 56 to 72 s each on 16 vCPUs (AMD EPYC).", "RPBE single point on a slab, with a search for lower electronic states, 2 runs (108 to 133 atoms): 42 to 83 s each on 16 vCPUs (AMD EPYC, Intel Xeon).", "rev-vdW-DF2 force constants of an adsorbate by finite differences in the DFT code, 5 runs (133 atoms): 855 to 2,111 s each on 16 vCPUs (AMD EPYC)."]}